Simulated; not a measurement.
{"formula": "Ag2Cr2SiS6", "space_group": "C2/m", "property": "magnetic ordering temperature, exchange couplings and magnons", "method": {"name": "r²SCAN linear response, with a classical Monte Carlo", "program": "The DFT code and UppASD 6.0.2"}, "notes": ["The spins are turned slightly, with all the electrons free to relax, and the energy is mapped on E = −Σ J e·e over pairs of unit vectors, so a positive J favours parallel spins.", "The magnons are from linear spin-wave theory without anisotropy.", "The Curie–Weiss temperature is much rougher than an ordering temperature, and can have the wrong sign where couplings compete.", "A coupling's neighbours are the number of such pairs that an atom of its first site has, on average.", "With the same couplings, quantum spins S would have mean-field and Curie–Weiss temperatures (S + 1)/S times as large as these classical ones.", "The remaining notes are on the crystal's structure and ground state.", "r²SCAN can choose the wrong magnetic order, or give one to a crystal that really has none."], "caution": "The crystal's structure or ground state is in some doubt; see the notes after the results.", "values": {"neel_temperature_K": 60, "mean_field_temperature_K": 171, "curie_weiss_temperature_K": -135, "model_keeps_the_order": true, "magnon_bandwidth_meV": 32, "fastest_magnon_speed_km_per_s": 13, "slowest_magnon_speed_km_per_s": 3.6, "mean_spins_with_what_they_induce_μB": {"Cr": 2.92}, "chief_couplings": [{"pair": "Cr–Cr", "distance_Å": 3.26, "neighbours": 1, "spins": "opposed", "J_meV": -30.5}, {"pair": "Cr–Cr", "distance_Å": 3.54, "neighbours": 2, "spins": "parallel", "J_meV": 4.1}, {"pair": "Cr–Cr", "distance_Å": 5.95, "neighbours": 4, "spins": "opposed", "J_meV": -0.9}, {"pair": "Cr–Cr", "distance_Å": 6.02, "neighbours": 2, "spins": "parallel", "J_meV": -1.8}, {"pair": "Cr–Cr", "distance_Å": 6.85, "neighbours": 2, "spins": "opposed", "J_meV": -2.0}, {"pair": "Cr–Cr", "distance_Å": 7.0, "neighbours": 1, "spins": "opposed", "J_meV": -0.9}, {"pair": "Cr–Cr", "distance_Å": 7.15, "neighbours": 2, "spins": "opposed", "J_meV": -0.18}]}, "structure": {"cell": {"a": 6.023, "b": 10.257, "c": 7.147, "beta": 96.22}, "sites": [["Ag", "4g", 0, 0.1526, 0], ["Cr", "4h", 0, 0.3411, 0.5], ["Si", "2c", 0, 0, 0.5], ["S", "4i", 0.3366, 0, 0.6859], ["S", "8j", 0.1392, 0.1627, 0.323]], "relaxed_in": "r²SCAN", "starting_structure": "a calculated one from the Alexandria database"}, "ground_state": {"method": "r²SCAN", "program": "dft", "energy_above_hull_meV_per_atom": 35, "magnetic_order": "antiferromagnetic"}, "notes_on_the_results": {"notes": ["In this calculation it is an insulator.", "All of one atom's couplings add up to: Cr +44.3 meV. In such a sum each counts as positive where it favours this order. The model fades them out between 7 and 14 Å, and each sum is of the faded ones, though the chief couplings are given whole. In the model, parallel spins lie 40 meV per spin above this order, with the structure held.", "In the model this order is stable against every small turn, so no spiral, canting or other order lies lower.", "The response is on a k-mesh of 45 points, with a smearing of 0.05 eV.", "For Cr, Mn, Fe and Ni, r²SCAN's couplings are usually too strong (judging by Alaei et al., arXiv:2504.15764). Classical spins order too low, which partly hides that in the temperature.", "The remaining notes are on the crystal's structure and ground state.", "Without a U, the gap in r²SCAN of a compound with moments on an open d shell can be several times too narrow."]}, "run_times": {"this_property": ["r²SCAN single point (22 atoms, 36 k-points, spin-polarised, light settings): 10 s on 16 vCPUs (AMD EPYC).", "r²SCAN single point with exchange couplings (22 atoms, 45 k-points, spin-polarised): 6.5 min on 16 vCPUs (Intel Xeon).", "UppASD, classical Heisenberg Monte Carlo temperature scan with the model's ground state and spin waves (4 spins and 198 couplings per cell, supercells of some thousands of spins): 2.0 min on 2 vCPUs (AMD EPYC).", "Together these used 1.8 vCPU-hours."]}}